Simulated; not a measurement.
{"formula": "Co7(HPO4)4(PO4)2", "space_group": "P-1", "property": "a calculation that gave no result", "of": {"calculation": "magnetocrystalline anisotropy", "settings": {"functional": "r2SCAN", "self-consistent": false}}, "method": {"name": "magnetocrystalline anisotropy, for the crystal as relaxed in r²SCAN+U (U = 2.3 eV on Co)", "program": "dft"}, "notes": ["The remaining notes are on the crystal's structure and ground state.", "In our tests on oxides, the gap in r²SCAN with a U missed measured ones by 0.5 eV on average, and was about as often too wide as too narrow.", "r²SCAN+U can choose the wrong magnetic order, or give one to a crystal that really has none."], "structure": {"cell": {"a": 6.472, "b": 7.876, "c": 9.513, "alpha": 104.54, "beta": 109.31, "gamma": 101.13}, "sites": [["Co", "1a", 0, 0, 0], ["Co", "2i", 0.0522, 0.7128, 0.5136], ["Co", "2i", 0.2881, 0.8135, 0.2862], ["Co", "2i", 0.3867, 0.4594, 0.1098], ["H", "2i", 0.1789, 0.8742, 0.8089], ["H", "2i", 0.371, 0.4201, 0.5619], ["P", "2i", 0.0843, 0.5799, 0.827], ["P", "2i", 0.2262, 0.1445, 0.7794], ["P", "2i", 0.4115, 0.2316, 0.3722], ["O", "2i", 0.0158, 0.1701, 0.6635], ["O", "2i", 0.0522, 0.5435, 0.653], ["O", "2i", 0.1075, 0.7835, 0.9038], ["O", "2i", 0.1264, 0.543, 0.1658], ["O", "2i", 0.207, 0.9323, 0.727], ["O", "2i", 0.2249, 0.1868, 0.9466], ["O", "2i", 0.2585, 0.0509, 0.2388], ["O", "2i", 0.274, 0.2961, 0.4768], ["O", "2i", 0.3025, 0.5355, 0.9119], ["O", "2i", 0.3794, 0.7966, 0.5109], ["O", "2i", 0.4492, 0.2435, 0.7732], ["O", "2i", 0.4795, 0.3855, 0.3121]], "relaxed_in": "r²SCAN+U (U = 2.3 eV on Co)", "starting_structure": "a measured one from the Crystallography Open Database"}, "ground_state": {"method": "r²SCAN+U", "program": "dft", "energy_above_hull_meV_per_atom": 0, "magnetic_order": "antiferromagnetic"}, "notes_on_the_results": {"notes": ["The anisotropy is not settled, since the spins' response to spin–orbit coupling comes out unstable. An unstable response may be the method's fault, or the calculated collinear order may be no minimum."]}, "run_times": {"this_calculation": ["r²SCAN single point with force-theorem magnetic anisotropy, stopped by an error, 2 runs (82 atoms, 18 k-points, spin-polarised): 8.4 to 9.9 min each on 16 vCPUs (AMD EPYC).", "r²SCAN single point with force-theorem magnetic anisotropy, stopped by an error (82 atoms, 18 k-points, spin-polarised): 23 min on 32 vCPUs (Intel Xeon).", "Together these used 17 vCPU-hours."]}}